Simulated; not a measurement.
{"material": "amorphous In₅₆Si₂₅Sn₁₁Zn₈ oxide", "nominal_atomic_percent": {"In": 21.21, "O": 62.12, "Si": 9.47, "Sn": 4.17, "Zn": 3.03}, "how_its_cells_were_made": "The learned potential PET-MAD-S 1.6 cooled 6 melts of about 102 atoms (starting temperature 3400 to 3800 K) at 75 to 84 K/ps, with its pressure corrected to DFT's, to 45% of their starting temperature, and then to 300 K in a few ps. VASP, in r²SCAN+rVV10 without spin, then relaxed each glass's atoms and volume at 0 K. Springs kept the hot anions from pairing. So fast a quench leaves more disorder than a real glass has, and the composition may really crystallise or unmix.", "cell": "Number 6 of 6. One cell's values scatter about the glass's.", "atoms_in_the_cell": {"In": 22, "O": 62, "Si": 9, "Sn": 4, "Zn": 3}, "structure": {"method": "A learned potential's quench, last relaxed in r²SCAN+rVV10 by our DFT code.", "cubic_cell_side_angstrom": 10.858, "positions_angstrom": {"In": [[6.4, 3.86, 8.24], [7.77, 8.93, 9.01], [6.49, 6.66, 6.04], [8.15, 3.51, 5.52], [0.72, 3.36, 5.75], [1.26, 8.77, 3.86], [8.94, 6.03, 8.37], [2.35, 1.06, 9.37], [1.32, 4.39, 10.52], [2.28, 7.51, 10.44], [0.47, 5.28, 2.7], [5.77, 4.1, 3.21], [6.16, 9.65, 4.82], [10.84, 9.56, 9.12], [5.92, 6.54, 10.79], [3.87, 2.1, 6.0], [5.09, 10.43, 10.15], [10.09, 7.5, 0.7], [3.38, 5.16, 5.04], [9.27, 1.77, 3.1], [6.39, 1.15, 2.38], [3.46, 8.9, 7.16]], "O": [[1.79, 8.36, 8.48], [1.8, 1.53, 5.79], [7.72, 5.73, 10.06], [7.8, 10.51, 5.75], [10.52, 8.91, 2.42], [0.87, 6.19, 0.65], [6.61, 0.34, 0.49], [5.29, 2.79, 1.61], [2.05, 6.98, 2.84], [6.96, 7.77, 4.2], [5.04, 10.66, 3.22], [2.69, 3.85, 6.8], [3.04, 6.66, 6.67], [4.03, 1.54, 10.5], [8.95, 10.13, 10.53], [9.37, 5.38, 1.74], [1.02, 0.18, 7.92], [3.26, 4.0, 0.26], [5.11, 5.24, 9.27], [2.36, 10.14, 2.85], [3.9, 6.85, 0.81], [0.92, 7.48, 5.34], [10.53, 10.73, 5.63], [9.72, 7.68, 9.49], [8.1, 0.06, 2.95], [0.88, 8.97, 0.04], [0.34, 1.11, 2.7], [6.73, 5.3, 1.62], [7.23, 2.57, 3.72], [6.72, 0.22, 8.61], [5.28, 0.45, 6.1], [5.98, 8.46, 9.98], [2.82, 2.05, 1.99], [9.69, 1.55, 9.21], [5.0, 2.22, 7.84], [7.78, 4.87, 7.07], [9.96, 4.23, 9.7], [4.35, 5.74, 3.26], [8.65, 2.36, 1.12], [5.13, 5.06, 6.53], [9.35, 8.38, 5.55], [7.2, 5.19, 4.41], [0.63, 3.46, 1.48], [4.29, 3.31, 4.45], [10.17, 3.24, 7.21], [5.18, 8.4, 6.17], [1.15, 1.0, 0.29], [7.33, 2.19, 6.93], [7.27, 3.0, 9.93], [9.78, 6.31, 4.06], [3.69, 10.43, 8.61], [4.25, 8.31, 3.01], [7.57, 7.46, 7.6], [9.89, 3.18, 4.47], [8.12, 7.8, 1.47], [1.48, 4.65, 4.36], [2.16, 9.82, 5.76], [3.87, 9.76, 0.82], [9.3, 9.82, 7.77], [1.18, 2.83, 9.06], [2.09, 5.78, 9.09], [10.36, 6.14, 6.8]], "Si": [[1.24, 1.95, 1.65], [3.62, 6.92, 2.44], [1.16, 0.12, 6.29], [3.89, 9.79, 2.41], [3.86, 2.64, 0.85], [9.19, 9.89, 6.15], [10.42, 2.9, 8.75], [6.19, 1.12, 7.31], [10.24, 7.05, 5.43]], "Sn": [[7.95, 6.48, 3.0], [8.08, 1.15, 10.28], [3.65, 5.21, 7.95], [8.3, 4.24, 0.39]], "Zn": [[0.83, 10.26, 1.48], [1.22, 6.84, 7.42], [8.61, 9.65, 1.71]]}}, "density": {"method": "The volume that VASP's r²SCAN+rVV10 gave after the learned potential's quench.", "known_error": "It was 4% from the measured density (root mean square) in 45 oxide glasses and dense films.", "g_per_cm3": 5.76}, "thermal_conductivity": {"method": "Calculated by the harmonic theory of Allen and Feldman, in r²SCAN+rVV10 without spin, by our plane-wave PAW DFT code. That relaxed the cell's atoms again at its volume, to 0.003 eV/Å, and found its force constants by perturbation theory, at 500 eV and Γ. They were interpolated to 4×4×4 wavevectors, with the long-ranged forces of the Born charges. A mode's diffusivity sums its couplings to the others by the heat flux, and we gave that sum's delta function a Gaussian's standard deviation of 1.1 meV, which is four spacings of the lower half of the modes. The modes have Bose–Einstein statistics, and the structure is frozen at every temperature. Anharmonicity, the long free paths of sound waves, any electrons' heat and a film's interfaces are left out.", "known_error": "It usually reads low, and it failed its check on films. For about 55 bulk oxide glasses at room temperature, it gave a median 0.8 of the measured value, and 0.65 to 1.1 for eight in ten. About a quarter of those were measured as diffusivities, which we multiplied by our own heat capacities. For 19 oxide and nitride films the median was 0.8 too, but that range was 0.5 to 1.6, and it predicted the changes between one laboratory's films no better than assuming none. In–Zn and In–Ga–Zn oxides read 0.45 to 0.75, and no oxide of Hf or Zr could be checked. Other temperatures are nearly unchecked, and the cold values can be much lower still, as Si₃N₄'s was at 100 K.", "at_300_k_w_per_m_k": 0.69, "along_x_y_and_z_at_300_k_w_per_m_k": [0.693, 0.699, 0.677], "by_temperature_w_per_m_k": {"100 K": 0.4, "150 K": 0.518, "200 K": 0.598, "250 K": 0.652, "300 K": 0.69, "400 K": 0.737, "500 K": 0.763, "600 K": 0.778}}, "dielectric_response": {"method": "Perturbation theory in r²SCAN+rVV10 by our DFT code, on a shifted 2×2×2 mesh, with the ions' part from the harmonic modes at Γ. One soft mode can dominate that part in a cell.", "known_error": "These weren't themselves checked against measurements. In 356 oxide cells both constants were a median 2% above those of a method in VASP, whose static constant erred by about 25% against measured oxides. That one was 1.6 to 1.8 times too high for five of nine films with much La or Zr, and only 0.4 to 0.6 of the four highest measured constants, those of Nb₂O₅, SrTa₂O₆, LaLuO₃ and a bismuth borate.", "electronic_dielectric_constant": 3.81, "static_dielectric_constant": 12.0, "mean_born_charges_e": {"In": 3.27, "O": -1.98, "Si": 3.27, "Sn": 3.86, "Zn": 2.09}}, "run_times": ["r²SCAN+rVV10 relaxation, perturbation theory with a field and Allen–Feldman sums in our DFT code (100 atoms): 499 s on 16 vCPUs (AMD EPYC)."]}